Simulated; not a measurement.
{"formula": "CuZrTiSe4", "space_group": "Imma", "property": "plasma frequency and Fermi velocity", "method": {"name": "r²SCAN", "program": "The DFT code and BoltzTraP2 26.3.1", "known_error": "In our tests on 28 metals, its plasma frequencies missed the measured ones by 13% in the median and were mostly too high, most of all in the magnets Fe and FeSn, at 1.7 and 2.6 times the measured."}, "notes": ["BoltzTraP2 interpolated the bands from 280 irreducible k-points. The sums over the Fermi surface are at 300 K, without spin–orbit coupling. The plasma frequency is Drude's, unscreened. All electrons are taken to have one mean free path λ, which isn't calculated. Correlations that make electrons heavier are left out.", "These are the figures of the magnetic order that is given, and can change much with that order.", "The remaining notes are on the crystal's structure and ground state.", "Without a U, r²SCAN can turn an insulating sulfide or selenide with moments into a metal, as r²SCAN did GaV₄S₈ in our tests, though most such metals had no gap in HSE06 either.", "r²SCAN can give a metal moments that are too large, or that the real one lacks, and can choose the wrong order."], "values": {"plasma_frequency_eV": 1.53, "rms_fermi_velocity_1e5_m_per_s": 2.22, "resistivity_times_mean_free_path_1e-16_ohm_m2": 50.9, "lowest_plasma_frequency_eV": 1.42, "highest_plasma_frequency_eV": 1.65, "resistivity_times_mean_free_path_along_best_axis_1e-16_ohm_m2": 43.8, "resistivity_times_mean_free_path_along_worst_axis_1e-16_ohm_m2": 58.8, "spin_polarisation_of_current_percent": 63}, "structure": {"cell": {"a": 7.563, "b": 7.647, "c": 10.735}, "sites": [["Cu", "4e", 0, 0.25, 0.6301], ["Zr", "4a", 0, 0, 0], ["Ti", "4c", 0.25, 0.25, 0.25], ["Se", "8h", 0, 0.0125, 0.2507], ["Se", "8i", 0.25, 0.25, 0.4941]], "relaxed_in": "r²SCAN", "starting_structure": "a calculated one from the Alexandria database"}, "ground_state": {"method": "r²SCAN", "program": "dft", "energy_above_hull_meV_per_atom": 30, "magnetic_order": "ferromagnetic"}, "notes_on_the_results": {"notes": ["The plasma frequency is 1.65 eV along a, 1.50 along c and 1.42 along b, with a root mean square of 1.53.", "The resistivity times λ is 43.8 × 10⁻¹⁶ Ω m² along a, 52.2 along c and 58.8 along b, with a harmonic mean of 50.9.", "The mean plasma frequency is 1.38 eV for the majority spin and 0.66 eV for the minority spin, which add in squares. In these sums the two spins have 0.36 and 0.04 states per eV and atom, with root-mean-square velocities of 2.11 and 3.15 × 10⁵ m/s. With one relaxation time, the current's spin polarisation is 63%, in favour of the majority spin."]}, "run_times": {"this_property": ["r²SCAN single point with band energies, 5 runs (14 atoms, 320 k-points, spin-polarised): from 34 s (bands at 46 k-points) to 1.8 min (bands at 320 k-points) on 16 vCPUs, summing to 5.5 min.", "BoltzTraP2, band interpolation and Boltzmann transport, 3 runs (14 atoms, 12 bands): from 4 s (280 irreducible k-points) to 6 s (46 irreducible k-points) on 4 vCPUs (Intel Xeon), summing to 15 s.", "Together these used 89 vCPU-minutes."]}}